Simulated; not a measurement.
{"formula": "HgTl2Pb2", "space_group": "I4/mmm", "property": "orbital make-up of the electronic states", "method": {"name": "r²SCAN, with Löwdin's projections of the states", "program": "our DFT code", "known_error": "In our tests on 61 crystals, our DFT code and VASP agreed within 0.05 eV on a centre and 1 point on a share nine times in ten, but another choice of orbitals often changes a share by 10 to 60% of itself, and typically moves a centre by 0.1 eV, or by 0.3 for an early metal's d and 0.7 for a metal's p."}, "notes": ["Our DFT code projects the states on free atoms' orbitals, made orthogonal by Löwdin's method, and our own script averages over energy, so counts and shares are approximate.", "A shell's centre is the mean energy of the middle 80% of its filled states, over all its element's atoms, and its marks are the means around their 10% and 90% points. Its count includes its share of the bonds, so a formally empty shell has one too.", "Energies are from the Fermi level, and states are counted down to −17 eV. A shell may have gaps between its marks, so its centre is a mean and needn't be a level. Weight in a distant band can pull a mark far out, and the centre too.", "Densities of states are of both spins, and are converged to about 5%, except beside narrow peaks and in dips. Those at the Fermi level are averaged over about 0.1 eV, so beside a steep edge they take in its tail.", "The rest of the states lies in shells that aren't named, such as most elements' outer s, or in no orbital, as between the atoms. Most metals' empty p shells aren't projected on, so their neighbours' counts and shares take in part of that weight.", "These states are calculated without spin–orbit coupling, which would split Hg 5d, Pb 6p and Tl 6p."], "values": {"filled_shells": {"Hg 5d": {"electrons_per_atom": 9.9, "centre_eV": -7.25, "lower_mark_eV": -7.7, "upper_mark_eV": -6.8}, "Tl 6s": {"electrons_per_atom": 1.7, "centre_eV": -5.78, "lower_mark_eV": -8.4, "upper_mark_eV": -2.3}, "Tl 6p": {"electrons_per_atom": 1.6, "centre_eV": -3.28, "lower_mark_eV": -8.5, "upper_mark_eV": -0.4}, "Pb 6s": {"electrons_per_atom": 1.8, "centre_eV": -8.11, "lower_mark_eV": -10.6, "upper_mark_eV": -3.7}, "Pb 6p": {"electrons_per_atom": 2.1, "centre_eV": -2.64, "lower_mark_eV": -8.7, "upper_mark_eV": -0.6}}, "states_at_the_fermi_level_per_eV_per_atom": 0.39, "mean_states_per_eV_per_atom_in_ranges_from_the_fermi_level": {"−1.5 to 0 eV": 0.47, "−0.3 to 0 eV": 0.41, "0 to 0.3 eV": 0.39, "0 to 1.5 eV": 0.47}, "shares_at_the_fermi_level_percent": {"Tl 6p": 45, "Pb 6p": 32, "Pb 6s": 7, "Tl 6s": 6, "the rest": 10}, "states_at_the_fermi_level_per_eV_per_atom_of_its_element": {"Hg 5d": 0.009, "Tl 6s": 0.061, "Tl 6p": 0.44, "Pb 6s": 0.065, "Pb 6p": 0.31}}, "structure": {"cell": {"a": 3.586, "c": 23.221}, "sites": [["Hg", "2a", 0, 0, 0], ["Tl", "4e", 0, 0, 0.4059], ["Pb", "4e", 0, 0, 0.2013]], "relaxed_in": "r²SCAN", "starting_structure": "a calculated one from the Alexandria database"}, "ground_state": {"method": "r²SCAN", "program": "our DFT code", "energy_above_hull_meV_per_atom": 8, "magnetic_order": "none"}, "notes_on_the_results": {"notes": ["Within 1.5 eV of the Fermi level the density of states, per eV and atom and averaged over about 0.1 eV, is highest (0.67) at −0.90 eV. Within 1.5 eV of the Fermi level it is lowest (0.32) at the lower end of that range."]}, "run_times": {"this_property": ["Our DFT code, r²SCAN single point with density of states (5 atoms, 10×10×10 k-mesh, 19×19×19 k-mesh for the density of states): 11 s on 16 vCPUs (AMD EPYC)."]}}